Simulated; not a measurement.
{"formula": "MnFe2O4", "space_group": "Fd-3m", "property": "orbital make-up of the electronic states", "method": {"name": "r²SCAN+U (U = 1.7 eV on Mn and 2.5 eV on Fe), with Löwdin's projections of the states", "program": "our DFT code", "known_error": "In our tests on eleven compounds of Cr to Ni, VASP's U, which acts on other orbitals than our DFT code's, gave the d states 1 to 9 points more of the valence edge, in one made the lowest empty state another band's, and moved the d states' centre up by up to 0.4 eV and the anion's p down by up to 0.6 in the five where those were compared, while another choice of orbitals often changes a share by 10 to 60% of itself."}, "notes": ["Our DFT code projects the states on free atoms' orbitals, made orthogonal by Löwdin's method, and our own script averages over energy, so counts and shares are approximate.", "A shell's centre is the mean energy of the middle 80% of its filled states, over all its element's atoms, and its marks are the means around their 10% and 90% points. Its count includes its share of the bonds, so a formally empty shell has one too.", "What a shell has below the lowest energy that is counted, as in the 2s bands of N, O and F, is left out, so its count can be short.", "Energies are from the valence-band top, and states are counted down to −12 eV. A shell may have gaps between its marks, so its centre is a mean and needn't be a level. Weight in a distant band can pull a mark far out, and the centre too.", "The U lowers the filled states of the shell that it acts on and raises the empty ones, so these figures depend on its size.", "The shares of the highest filled and the lowest empty state are means over any states that are degenerate with them. Those within 0.3 eV can differ, since a flatter band nearby can outweigh that state.", "The rest of the states lies in shells that aren't named, such as most elements' outer s, or in no orbital, as between the atoms. Most metals' empty p shells aren't projected on, so their neighbours' counts and shares take in part of that weight.", "The remaining notes are on the crystal's structure and ground state.", "In our tests on oxides, the gap in r²SCAN with a U missed measured ones by 0.5 eV on average, and was about as often too wide as too narrow.", "r²SCAN+U can choose the wrong magnetic order, or give one to a crystal that really has none."], "values": {"filled_shells": {"Mn 3d": {"electrons_per_atom": 5.2, "centre_eV": -2.48, "lower_mark_eV": -5.2, "upper_mark_eV": -0.8}, "Fe 3d": {"electrons_per_atom": 5.7, "centre_eV": -6.38, "lower_mark_eV": -7.9, "upper_mark_eV": -2.4}, "O 2p": {"electrons_per_atom": 5.2, "centre_eV": -3.81, "lower_mark_eV": -6.5, "upper_mark_eV": -1.4}}, "shares_within_0.3_eV_of_the_valence_band_top_percent": {"O 2p": 49, "Mn 3d": 44, "Fe 3d": 4, "the rest": 3}, "shares_within_0.3_eV_of_the_conduction_band_bottom_percent": {"Fe 3d": 95, "O 2p": 3, "Mn 3d": 1, "the rest": 1}, "shares_of_the_highest_filled_state_percent": {"O 2p": 54, "Mn 3d": 44, "the rest": 3}, "shares_of_the_lowest_empty_state_percent": {"Fe 3d": 98, "Mn 3d": 1, "the rest": 1}, "other_spins_edge_below_the_valence_band_top_eV": 0.78, "other_spins_edge_above_the_conduction_band_bottom_eV": 2.33, "top_and_bottom_have_opposite_spins": false}, "structure": {"origin_choice": 2, "cell": {"a": 8.532}, "sites": [["Mn", "8a", 0.125, 0.125, 0.125], ["Fe", "16d", 0.5, 0.5, 0.5], ["O", "32e", 0.2613, 0.2613, 0.2613]], "relaxed_in": "r²SCAN+U (U = 1.7 eV on Mn and 2.5 eV on Fe)", "starting_structure": "a calculated one from the Materials Project"}, "ground_state": {"method": "r²SCAN+U", "program": "our DFT code", "energy_above_hull_meV_per_atom": 0, "magnetic_order": "ferrimagnetic"}, "run_times": {"this_property": ["Our DFT code, r²SCAN+U single point with density of states (14 atoms, 5×5×5 k-mesh, 11×11×11 k-mesh for the density of states, spin-polarised): 9 s on 16 vCPUs (AMD EPYC)."]}}